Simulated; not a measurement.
{"material": "amorphous Hf₆₁Al₃₉ oxide", "family": "amorphous high-κ oxides", "design": {"base": "Hf", "second": "Al", "second_percent": 39, "third": null, "third_percent": 0, "fourth": null, "fourth_percent": 0, "nitrogen": 0}, "nominal_atomic_percent": {"Al": 13.9, "Hf": 21.75, "O": 64.35}, "method": "The learned potential PET-MAD-S 1.6 cooled 6 melts of about 101 atoms (starting temperature 3900 to 4500 K) at 86 to 98 K/ps, with its pressure corrected to DFT's, to 45% of their starting temperature, and then to 300 K in a few ps. r²SCAN+rVV10 then relaxed each glass's atoms and volume at 0 K. Springs kept the hot anions from pairing. So fast a quench leaves more disorder than a real glass has, and the composition may really crystallise or unmix. VASP then calculated the cells in r²SCAN+rVV10 at one k-point, without spin. A cell counts as relaxed if no force is over 0.15 eV/Å. A learned potential proposes how the ions follow a strain or a field, and directions in which it slides are pinned. That can leave one cell's modulus a fifth too high. The moduli are Voigt's averages, an upper bound. Neighbours are counted within 1.32 times the cation's usual distance to its three nearest anions, and their means are over the cations. The mean bond length averages each kind of bond's median. The formation energy is from the elements' crystals and molecules, whose runs had their own cutoff and k-meshes, with no correction. The electrons' responses are plain r²SCAN's. The spectrum is of independent electrons on a finer mesh, with the empty bands raised by HSE06's shift. Tauc's line is fitted where α is 30,000 to 200,000 per cm, and no gap is given where it ends well below the cells' lowest transitions. The index is at 633 nm, from ε∞ in a finite field, with that spectrum's dispersion.", "check_against_measurements": {"summary": "Against measurements on dense films and bulk glasses of oxides and oxynitrides, this method's mean error, and its root-mean-square error in a change, were: density 1% low and 5% (45 cases); Young's modulus 18% low and 21% (29 cases); index 1% high and 3% (34 cases); dielectric constant κ 3% low and 37% (76 cases); Tauc gap 13% low and 23% (31 cases, and 1 with no value). Over amorphous materials of all sorts, they were 1% high and 2% for 50 bond lengths, and 1% high and 13% for 53 coordination numbers. No formation energy or thermal conductivity was compared.", "properties": {"density": {"bar": "met", "least_change_taken_as_resolved": "12%"}, "Young's modulus": {"bar": "missed, with an error in a change of 21% (23% among films), against a bar of 11% and 64% for predicting no change", "least_change_taken_as_resolved": "26%"}, "refractive index": {"bar": "missed, with an error in a change of 4.1% among films, against a bar of 3.5% and 19% for predicting no change", "least_change_taken_as_resolved": "7%"}, "dielectric constant κ": {"bar": "missed, with an error in a change of 37% (45% among films), against a bar of 15% and 90% for predicting no change", "least_change_taken_as_resolved": "57%"}, "Tauc gap": {"bar": "missed, with an error in a change of 23%, against a bar of 9% and 39% for predicting no change", "least_change_taken_as_resolved": "26%"}, "mean bond length": {"bar": "missed, with an error in a change of 2.7% among films, against a bar of 2% and 22% for predicting no change", "least_change_taken_as_resolved": "4%"}, "mean coordination number": {"bar": "missed, with an error in a change of 13% (15% among films), against a bar of 10% and 69% for predicting no change", "least_change_taken_as_resolved": "17%"}}}, "density_g_per_cm3": {"mean": 7.558, "standard_error": 0.066, "cells": 6}, "youngs_modulus_gpa": {"mean": 151.498, "standard_error": 3.844, "cells": 6}, "refractive_index": {"mean": 1.964, "standard_error": 0.007, "cells": 4}, "static_dielectric_constant": {"mean": 15.351, "standard_error": 0.599, "cells": 4}, "tauc_gap_ev": {"mean": 5.651, "standard_error": 0.033, "cells": 4}, "mean_coordination": {"mean": 5.653, "standard_error": 0.048, "cells": 6}, "mean_bond_length_angstrom": {"mean": 2.008, "standard_error": 0.003, "cells": 6}, "formation_energy_ev_per_atom": {"mean": -3.546, "standard_error": 0.004, "cells": 6}, "reuss_lower_bound_on_youngs_modulus_gpa": 126.604, "neighbours": {"Al": {"O": {"number": 4.583, "median_distance_angstrom": 1.804}}, "Hf": {"O": {"number": 6.333, "median_distance_angstrom": 2.102}}, "O": {"Al": {"number": 0.987, "median_distance_angstrom": 1.804}, "Hf": {"number": 2.144, "median_distance_angstrom": 2.102}}}, "spectrum": {"note": "Near and below the gap it includes the defect states that so fast a quench leaves.", "photon_energy_ev": [4.7, 5.2, 5.7, 6.2, 6.7, 7.2, 7.7, 8.2, 8.7], "epsilon_2": [0.0, 0.009, 0.061, 0.331, 1.089, 2.236, 3.405, 4.055, 4.262]}, "notes_on_the_results": {"remarks": ["HSE06's highest filled and lowest empty levels at Γ, which may be a defect's, lie 4.94, 5.40, 5.60, 5.19 eV apart in the cells. It puts the six levels on each side of the gap 1.14 eV further apart, on average, than r²SCAN does.", "Tauc's line is fitted to the cells' mean r²SCAN spectrum of independent electrons, raised by that much, where α is 30,000 to 200,000 cm⁻¹. α first reaches 10,000 cm⁻¹ at 5.85 eV and 100,000 cm⁻¹ at 6.55 eV.", "The cells' own indices are 1.948, 1.958, 1.983, 1.965, and those cells' mean density is 7.518 g/cm³."]}, "run_times": ["melt and quench on the learned potential PET-MAD-S 1.6 (with VASP's single points, to correct its pressure), 6 runs (101 atoms): 4,702 to 8,519 s each on 4 vCPUs (AMD EPYC).", "r²SCAN+rVV10 relaxation in VASP, 6 runs (101 atoms): 289 to 581 s each on 16 vCPUs (AMD EPYC).", "r²SCAN response to a field in VASP, 4 runs (101 atoms): 656 to 2,003 s each on 16 vCPUs (AMD EPYC, Intel Xeon).", "r²SCAN+rVV10 force constants in VASP, 4 runs (101 atoms): 492 to 885 s each on 16 vCPUs (AMD EPYC).", "r²SCAN+rVV10 elastic constants in VASP, 6 runs (101 atoms): 798 to 1,071 s each on 16 vCPUs (AMD EPYC, Intel Xeon).", "HSE06 levels in VASP, 4 runs (101 atoms): 129 to 172 s each on 16 vCPUs (AMD EPYC, Intel Xeon).", "r²SCAN optical spectrum in VASP, 4 runs (101 atoms): 443 to 712 s each on 16 vCPUs (AMD EPYC, Intel Xeon)."]}